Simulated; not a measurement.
{"formula": "CaLa2Cr2Ti2O12", "space_group": "C2", "property": "band gap", "method": {"name": "HSE06, without phonons or spin–orbit coupling", "program": "dft", "known_error": "In our tests on 44 magnetic insulators of 3d metals, HSE06 missed the measured gap, mostly an edge of absorption, by 0.7 eV on average, and was usually too wide."}, "notes": ["HSE06 can hold up moments and open a false gap in a compound that is really a metal, as many with one d electron or a mixed valence are.", "The remaining notes are on the crystal's structure and ground state.", "r²SCAN+U can choose the wrong magnetic order, or give one to a crystal that really has none."], "values": {"band_gap_eV": 1.75, "gap_type": null, "least_direct_gap_eV": null, "sizes_of_the_largest_moments_within_atomic_spheres_μB": {"Cr": 1.64}}, "structure": {"cell": {"a": 7.53, "b": 7.794, "c": 7.57, "beta": 90.04}, "sites": [["Ca", "2a", 0, 0, 0], ["La", "2a", 0, 0.5025, 0], ["La", "2b", 0, 0.9914, 0.5], ["Cr", "4c", 0.2481, 0.7469, 0.7468], ["Ti", "4c", 0.2479, 0.2474, 0.7432], ["O", "4c", 0.0036, 0.7347, 0.7155], ["O", "4c", 0.0049, 0.2585, 0.2032], ["O", "4c", 0.2079, 0.7483, 0.9959], ["O", "4c", 0.2117, 0.2474, 0.4945], ["O", "4c", 0.2236, 0.9987, 0.7602], ["O", "4c", 0.2262, 0.9969, 0.2389]], "relaxed_in": "r²SCAN+U (U = 1 eV on Cr and 1.4 eV on Ti)", "starting_structure": "a calculated one from the Alexandria database"}, "ground_state": {"method": "r²SCAN+U", "program": "dft", "energy_above_hull_meV_per_atom": 97, "band_gap_eV": 0.33, "magnetic_order": "antiferromagnetic"}, "notes_on_the_results": {"notes": ["Whether the gap is direct is left open, since the calculated cell, of 38 atoms, is nearly 4 copies of a smaller one, whose bands it folds together.", "The remaining notes are on the crystal's structure and ground state.", "The crystal's relaxation began in space group P1 with 19 atoms in the primitive cell, and ended within 0.03 Å of the higher symmetry of space group C2."]}, "run_times": {"this_property": ["HSE06 single point with band energies (38 atoms, 16 k-points, bands at 2 k-points, spin-polarised): 4.1 min on 16 vCPUs (AMD EPYC)."]}}